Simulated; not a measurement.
{"formula": "Mg4Se3S", "space_group": "Pmn2_1", "property": "point defect", "of": {"defect": "Se vacancy", "site": ["Se", "2a", 0, 0.163, 0.6161]}, "method": {"name": "HSE06 supercell at one k-point, with the atoms held where r²SCAN+rVV10 left them after a search in PBEsol, and corrected for its size", "program": "VASP 6.6.1, with our DFT code for the band gap and the permittivities, and pydefect 0.10.1 for the correction", "known_error": "Seven anion vacancies' levels were 0.5 eV from measured ones on average."}, "notes": ["Charges from +2 to −4 were calculated, in a supercell of 48 atoms whose images lie 9.8 Å apart. There, at one mean-value k-point, away from Γ, VASP relaxed 21 defect structures with PBEsol, and then, with r²SCAN+rVV10, the best at each charge that the defect held. A relaxation stops, often at its first step in the second functional, once it is predicted to gain under 4 meV more in the first or 8 meV in the second, and that gain is counted. One that runs out of steps may have up to 50 meV left. The size correction (after Kumagai and Oba) uses a static permittivity of 6.4 to 7.0 by axis. Of two sites it is on the one that is lowest at a charge of +2, by 0.04 eV in PBEsol. Its other charges were started only there, and on another site its levels may differ.", "Only the nearest neighbours are listed, so longer bonds may be left out.", "The remaining notes are on the crystal's structure and ground state.", "The gap in r²SCAN+rVV10 is typically 20 to 30% too narrow, by our tests."], "caution": "Some of these results are doubtful; see the notes after them.", "values": {"host_band_gap_eV": 3.86, "stable_charges": [2, 0], "transition_levels": [{"charges": "+2/0", "above_valence_band_eV": 2.23, "below_conduction_band_eV": 1.63}]}, "structure": {"cell": {"a": 8.323, "b": 7.207, "c": 6.699}, "sites": [["Mg", "2a", 0, 0.1541, 0], ["Mg", "2a", 0, 0.8302, 0.4823], ["Mg", "4b", 0.2429, 0.6712, 0.0006], ["Se", "2a", 0, 0.163, 0.6161], ["Se", "4b", 0.2492, 0.3322, 0.1167], ["S", "2a", 0, 0.8316, 0.1162]], "relaxed_in": "r²SCAN+rVV10", "starting_structure": "a calculated one from the Alexandria database"}, "ground_state": {"method": "r²SCAN+rVV10", "program": "our DFT code", "energy_above_hull_meV_per_atom": 29, "magnetic_order": "none"}, "notes_on_the_results": {"notes": ["VASP then ran HSE06 on four of the defect's structures and on the perfect cell, with the atoms held. Those are the states that were stable in r²SCAN or might become so, and the hybrid hasn't tested any other charge. The valence-band top is the perfect cell's highest level, moved by r²SCAN's step from its k-point to the true top, and the gap of 3.9 eV is HSE06's by our DFT code.", "As the Fermi level rises through the gap, the defect's charge goes from +2 to 0. (+2/0) lies 2.23 eV above the valence-band top and 1.63 eV below the conduction-band bottom. It takes more than one electron at once (negative U), and there the charge +1 lies 0.11 eV higher. No negative state was found to be stable in the gap (though the crossing (0/−1) lies only 0.06 eV inside the conduction band).", "Counting from the valence-band top, the study from r²SCAN+rVV10's energies, in the same gap, has (+2/0) at 2.15 eV.", "At a charge of +2, one Mg atom nearby moves 1.1 Å away from the site, and then has 1 S at 2.41 Å and 3 Se at 2.50 to 2.86 Å, while 3 other Mg atoms move 0.6 to 0.7 Å away from the site. At a charge of 0, its 4 nearest Mg (at first 2.57 Å away) move about 0.3 Å inwards.", "HSE06 often makes so wide a gap too narrow, by a few tenths of an eV or, in the widest, by over 2 eV, so levels may lie further from one edge or both than is given, and one just inside the true gap may be missed.", "The remaining notes are on the crystal's structure and ground state.", "Learned potentials relaxed some other structures of this formula and put them higher, and DFT didn't calculate them, so one may still be lower."]}, "run_times": {"this_property": ["Our DFT code, r²SCAN single point, 2 runs (16 atoms): 16 s (24 k-points) and 39 s (96 k-points) on 4 vCPUs (AMD EPYC).", "Our DFT code, r²SCAN single point with band energies (16 atoms, 24 k-points, bands at 72 k-points): 21 s on 16 vCPUs (AMD EPYC).", "Our DFT code, r²SCAN single point with band energies, 3 runs (16 atoms): from 16 s (24 k-points, bands at 5 k-points) to 25 s (54 k-points, bands at 4 k-points) on 4 vCPUs (AMD EPYC), summing to 60 s.", "Our DFT code, HSE06 single point (16 atoms, 3×3×3 k-mesh): 69 s on 16 vCPUs (AMD EPYC).", "Our DFT code, r²SCAN DFPT Γ-point phonons, permittivity and Born charges with their ground state (16 atoms, 24 k-points, further k-points of its own for the field's response): 83 s on 16 vCPUs (AMD EPYC).", "pydefect, finite-size charge corrections, 26 runs: 2 to 3 s each on 4 vCPUs, summing to 59 s.", "Its runs, timed or not, include those on the perfect crystal, and the semilocal search for the defect's structures."]}}